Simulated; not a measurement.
{"formula": "Eu4MgTi3O12", "space_group": "P-1", "property": "orbital make-up of the electronic states", "method": {"name": "r²SCAN, with Löwdin's projections of the states", "program": "our DFT code", "known_error": "In our tests on 61 crystals, our DFT code and VASP agreed within 0.05 eV on a centre and 1 point on a share nine times in ten, but another choice of orbitals often changes a share by 10 to 60% of itself, and typically moves a centre by 0.1 eV, or by 0.3 for an early metal's d and 0.7 for a metal's p."}, "notes": ["Our DFT code projects the states on free atoms' orbitals, made orthogonal by Löwdin's method, and our own script averages over energy, so counts and shares are approximate.", "A shell's centre is the mean energy of the middle 80% of its filled states, over all its element's atoms, and its marks are the means around their 10% and 90% points. Its count includes its share of the bonds, so a formally empty shell has one too.", "What a shell has below the lowest energy that is counted, as in the 2s bands of N, O and F, is left out, so its count can be short.", "Energies are from the Fermi level, and states are counted down to −12 eV. A shell may have gaps between its marks, so its centre is a mean and needn't be a level. Weight in a distant band can pull a mark far out, and the centre too.", "Densities of states are of both spins, and are converged to about 5%, except beside narrow peaks and in dips. Those at the Fermi level are averaged over about 0.1 eV, so beside a steep edge they take in its tail.", "The rest of the states lies in shells that aren't named, such as most elements' outer s, or in no orbital, as between the atoms. Most metals' empty p shells aren't projected on, so their neighbours' counts and shares take in part of that weight.", "The d shell of Eu is wide enough to take in part of the neighbours' states, so its weight in the filled states and at the Fermi level can be too high.", "These states are calculated without spin–orbit coupling, which would split Eu 4f.", "The remaining notes are on the crystal's structure and ground state.", "r²SCAN can make the volume of a compound of divalent Eu 5% too small. It also binds trivalent Eu too weakly, by about 0.6 eV for each Eu atom beyond its usual error, in our test against measurement.", "r²SCAN can choose the wrong magnetic order in a metal."], "caution": "The crystal's structure or ground state is in some doubt; see the notes after the results.", "values": {"filled_shells": {"Eu 5d": {"electrons_per_atom": 1.0, "centre_eV": -4.69, "lower_mark_eV": -6.2, "upper_mark_eV": -3.0}, "Eu 4f": {"electrons_per_atom": 6.5, "centre_eV": -0.72, "lower_mark_eV": -1.2, "upper_mark_eV": -0.3}, "Ti 3d": {"electrons_per_atom": 1.9, "centre_eV": -5.3, "lower_mark_eV": -6.4, "upper_mark_eV": -3.5}, "O 2p": {"electrons_per_atom": 4.9, "centre_eV": -4.22, "lower_mark_eV": -6.0, "upper_mark_eV": -2.7}}, "states_at_the_fermi_level_per_eV_per_atom": 1.01, "mean_states_per_eV_per_atom_in_ranges_from_the_fermi_level": {"−1.5 to 0 eV": 0.87, "−0.3 to 0 eV": 0.34, "0 to 0.3 eV": 0.32, "0 to 1.5 eV": 0.24}, "shares_at_the_fermi_level_percent": {"Eu 4f": 94, "O 2p": 4, "Ti 3d": 1, "Eu 5d": 1, "the rest": 1}, "states_at_the_fermi_level_per_eV_per_atom_of_its_element": {"Eu 5d": 0.026, "Eu 4f": 4.75, "Ti 3d": 0.071, "O 2p": 0.065}}, "structure": {"cell": {"a": 5.469, "b": 5.529, "c": 7.772, "alpha": 89.98, "beta": 89.94, "gamma": 89.91}, "sites": [["Eu", "2i", 0.0083, 0.5402, 0.7593], ["Eu", "2i", 0.4954, 0.0342, 0.7586], ["Mg", "1a", 0, 0, 0], ["Ti", "1b", 0, 0, 0.5], ["Ti", "1e", 0.5, 0.5, 0], ["Ti", "1h", 0.5, 0.5, 0.5], ["O", "2i", 0.0719, 0.0167, 0.2604], ["O", "2i", 0.2177, 0.2981, 0.9643], ["O", "2i", 0.2157, 0.2886, 0.5394], ["O", "2i", 0.2883, 0.7847, 0.5386], ["O", "2i", 0.2984, 0.783, 0.9638], ["O", "2i", 0.428, 0.5151, 0.2541]], "relaxed_in": "r²SCAN", "starting_structure": "a guess, made by putting other elements into another crystal's structure, and relaxing or resizing it with learned potentials"}, "ground_state": {"method": "r²SCAN", "program": "our DFT code", "energy_above_hull_meV_per_atom": 0, "magnetic_order": "ferromagnetic", "kind_of_order_is_decided_in_this_method": false}, "notes_on_the_results": {"notes": ["Within 1.5 eV of the Fermi level the density of states, per eV and atom and averaged over about 0.1 eV, is highest (2.52) at −0.50 eV. It stays above half of that from −0.62 to −0.43 eV. Unaveraged, it is under 0.002, as in a gap or a very light band, from about −2.23 to −1.13 eV.", "The remaining notes are on the crystal's structure and ground state.", "Its Eu has a moment of about 6 μB, which marks it as trivalent, or nearly so. The real trivalent ion has no moment in its ground state, since its orbital moment, which is left out here, cancels its spin. r²SCAN also puts its one empty majority-spin 4f level at or just above the Fermi level, which closes any real gap or makes it far too narrow.", "The magnetic order is undecided, since the lowest states are too close to rank with confidence.", "r²SCAN puts europium's filled 4f states too high, which often closes a gap, and then makes its magnetic order unreliable. In that functional the crystal's electrons nearly fill whole bands, so the real one may well be a semiconductor."]}, "run_times": {"this_property": ["Our DFT code, r²SCAN single point with density of states (20 atoms, 245 k-points, 1,296-point k-mesh for the density of states, spin-polarised): 9.0 min on 16 vCPUs (Intel Xeon)."]}}